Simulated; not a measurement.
{"formula": "MnPd6Ag5", "space_group": "Cmmm", "property": "altermagnetism and spin splitting", "method": {"name": "r²SCAN", "program": "dft", "known_error": "Its classing of a given order agreed with a second analysis for all 137 antiferromagnets in our tests, so it is as sure as the calculated order and structure."}, "notes": ["The remaining notes are on the crystal's structure and ground state.", "r²SCAN can give a metal moments that are too large, or that the real one lacks, and can choose the wrong order."], "structure": {"cell": {"a": 4.043, "b": 12.112, "c": 7.756}, "sites": [["Mn", "2a", 0, 0, 0], ["Pd", "4l", 0, 0.5, 0.2406], ["Pd", "8n", 0, 0.1643, 0.2461], ["Ag", "2d", 0, 0, 0.5], ["Ag", "4i", 0, 0.3324, 0], ["Ag", "4j", 0, 0.334, 0.5]], "relaxed_in": "r²SCAN", "starting_structure": "a calculated one from the Alexandria database"}, "values": {"is_altermagnet": false, "largest_spin_moment_within_a_sphere_μB": 4.24}, "ground_state": {"method": "r²SCAN", "program": "dft", "energy_above_hull_meV_per_atom": 25, "magnetic_order": "antiferromagnetic"}, "notes_on_the_results": {"notes": ["In the calculated order, spins are parallel out to 6.38 Å, and opposed in all of the Mn–Mn pairs at 7.76 Å and in none at 8.09 Å. The real crystal's pattern can be another.", "It isn't an altermagnet, since a translation takes one spin's atoms to the other's, which makes the two spins' bands the same at every k-point. None of the orders that were searched is one."]}}